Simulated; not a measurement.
{"formula": "Ca2PdO4", "space_group": "Pbam", "property": "point defect", "of": {"defect": "F on O's site", "site": ["O", "4h", 0.1334, 0.8029, 0.5]}, "method": {"name": "HSE06 supercell at one k-point, with the atoms held where r²SCAN left them after a search in PBEsol, and corrected for its size", "program": "VASP 6.6.1, with our DFT code for the band gap and the permittivities, and pydefect 0.10.1 for the correction"}, "notes": ["Charges from +1 to −1 were calculated, in a supercell of 84 atoms whose images lie 11.0 Å apart. There, at one mean-value k-point, away from Γ, VASP relaxed eleven defect structures with PBEsol, and then, with r²SCAN, the best at each charge that the defect held. A relaxation stops, often at its first step in the second functional, once it is predicted to gain under 4 meV more in the first or 8 meV in the second, and that gain is counted. One that runs out of steps may have up to 50 meV left. The size correction (after Kumagai and Oba) uses a static permittivity of 11.3 to 13.7 by axis. Of two sites it is on the one that is lowest at a charge of +1, by 0.65 eV in PBEsol. Its other charges were started only there, and on another site its levels may differ.", "Only the nearest neighbours are listed, so longer bonds may be left out.", "In such a compound of Pd, HSE06's gap may be too wide as well as too narrow, and the levels' depths err with it."], "caution": "Some of these results are doubtful; see the notes after them.", "values": {"host_band_gap_eV": 2.44, "stable_charges": [1, 0], "further_charges_may_be_stable": true, "transition_levels": [{"charges": "+1/0", "above_valence_band_eV": 1.7, "below_conduction_band_eV": 0.74}]}, "structure": {"cell": {"a": 5.756, "b": 9.422, "c": 3.204}, "sites": [["Ca", "4g", 0.0825, 0.3151, 0], ["Pd", "2b", 0, 0, 0.5], ["O", "4g", 0.213, 0.0488, 0], ["O", "4h", 0.1334, 0.8029, 0.5]], "relaxed_in": "r²SCAN", "starting_structure": "a calculated one from the Open Quantum Materials Database"}, "ground_state": {"method": "r²SCAN", "program": "our DFT code", "energy_above_hull_meV_per_atom": 0, "magnetic_order": "none"}, "notes_on_the_results": {"notes": ["VASP then ran HSE06 on three of the defect's structures and on the perfect cell, with the atoms held. Those are the states that were stable in r²SCAN or might become so, and the hybrid hasn't tested any other charge. The valence-band top is the perfect cell's highest level, moved by r²SCAN's step from its k-point to the true top, and the gap of 2.4 eV is HSE06's by our DFT code.", "As the Fermi level rises through the gap, the defect's charge goes from +1 to 0. (+1/0) lies 1.70 eV above the valence-band top and 0.74 eV below the conduction-band bottom. No negative state was found to be stable in the gap (but no starting structure put a second electron into the first one's distortion).", "Counting from the valence-band top, the study from r²SCAN's energies, in the same gap, has (+1/0) at 1.68 eV. That study's energy at a charge of 0 isn't plain r²SCAN's, whose self-interaction tends to spread a carrier. The trapped electron's energy is taken from its orbital, as calculated in the same structure without that carrier. Not all of that study's levels are settled.", "At a charge of +1, it has 1 Pd at 2.12 Å and 4 Ca at 2.37 Å, where O had 1 Pd at 2.01 Å and 4 Ca at 2.30 Å. At a charge of 0, with one unpaired electron and 56% of the atoms' spin on one Pd, it has 1 Pd at 2.11 Å and 4 Ca at 2.36 Å, where O had 1 Pd at 2.01 Å and 4 Ca at 2.30 Å.", "With self-interaction taken out, the study in r²SCAN traps an electron 0.75 eV from the conduction-band bottom, at a charge of 0. Methods can differ by half an eV or more on such a carrier, even on one structure.", "At a charge of −1 the extra electrons spread widely from each of the search's usual starting structures that settled in PBEsol, whose conduction band lies too low. A DX centre isn't ruled out.", "The remaining notes are on the crystal's structure and ground state.", "In our tests on compounds of Rh, Ir, Pd, Pt or Au with oxygen or a halogen, so narrow a gap in r²SCAN was typically 45 to 65% narrower than HSE06's, which may itself be too wide."], "on_the_method": {"known_error": "Twenty donors' levels were 0.13 eV from measured ones on average, but the eight deeper than 0.1 eV were 0.3 off and the worst 1.2."}}, "run_times": {"this_property": ["Our DFT code, r²SCAN single point (14 atoms, 60 k-points): 8 s on 4 vCPUs (AMD EPYC).", "Our DFT code, HSE06 single point with band energies (14 atoms, 135 k-points, bands at 3 k-points): 88 s on 16 vCPUs (AMD EPYC).", "Our DFT code, r²SCAN single point with band energies (14 atoms, 135 k-points, bands at 4 k-points): 10 s on 4 vCPUs (AMD EPYC).", "Our DFT code, r²SCAN DFPT Γ-point phonons, permittivity and Born charges with their ground state (14 atoms, 120 k-points, further k-points of its own for the field's response): 54 s on 16 vCPUs (AMD EPYC).", "pydefect, finite-size charge corrections, 14 runs: 2 to 3 s each on 4 vCPUs (Intel Xeon), summing to 30 s.", "Its runs, timed or not, include those on the perfect crystal, and the semilocal search for the defect's structures."]}}